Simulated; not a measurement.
{"formula": "Ti3VAl2", "space_group": "Cmmm", "property": "plasma frequency and Fermi velocity", "method": {"name": "r²SCAN", "program": "The DFT code and BoltzTraP2 26.3.1", "known_error": "In our tests on 28 metals, its plasma frequencies missed the measured ones by 13% in the median and were mostly too high, most of all in the magnets Fe and FeSn, at 1.7 and 2.6 times the measured."}, "notes": ["BoltzTraP2 interpolated the bands from 1222 irreducible k-points. The sums over the Fermi surface are at 300 K, without spin–orbit coupling. The plasma frequency is Drude's, unscreened. All electrons are taken to have one mean free path λ, which isn't calculated. Correlations that make electrons heavier are left out.", "These are the figures of the magnetic order that is given, and can change much with that order.", "The remaining notes are on the crystal's structure and ground state.", "r²SCAN can give a metal moments that are too large, or that the real one lacks, and can choose the wrong order."], "caution": "The crystal's structure or ground state is in some doubt; see the notes after the results.", "structure": {"cell": {"a": 4.508, "b": 13.52, "c": 6.236}, "sites": [["Ti", "4k", 0, 0, 0.2447], ["Ti", "8n", 0, 0.3291, 0.2388], ["V", "4i", 0, 0.163, 0], ["Al", "2b", 0.5, 0, 0], ["Al", "2c", 0.5, 0, 0.5], ["Al", "4j", 0, 0.164, 0.5]], "relaxed_in": "r²SCAN", "starting_structure": "a calculated one from the Alexandria database"}, "values": {"plasma_frequency_eV": 1.96, "rms_fermi_velocity_1e5_m_per_s": 1.8, "resistivity_times_mean_free_path_1e-16_ohm_m2": 26.2, "lowest_plasma_frequency_eV": 1.63, "highest_plasma_frequency_eV": 2.2, "resistivity_times_mean_free_path_along_best_axis_1e-16_ohm_m2": 20.7, "resistivity_times_mean_free_path_along_worst_axis_1e-16_ohm_m2": 38.6, "spin_polarisation_of_current_percent": -29}, "ground_state": {"method": "r²SCAN", "program": "dft", "energy_above_hull_meV_per_atom": 25, "magnetic_order": "ferromagnetic"}, "notes_on_the_results": {"notes": ["The plasma frequency is 2.20 eV along a, 2.00 along b and 1.63 along c, with a root mean square of 1.96.", "The resistivity times λ is 20.7 × 10⁻¹⁶ Ω m² along a, 24.9 along b and 38.6 along c, with a harmonic mean of 26.2.", "The mean plasma frequency is 1.17 eV for the majority spin and 1.57 eV for the minority spin, which add in squares. In these sums the two spins have 0.11 and 0.61 states per eV and atom, with root-mean-square velocities of 2.74 and 1.57 × 10⁵ m/s. With one relaxation time, the current's spin polarisation is 29%, in favour of the minority spin.", "The remaining notes are on the crystal's structure and ground state.", "Another structure of this formula, one built by analogy with a form of Ti₃NbAl₂, in space group P-3m1, lies 24 meV per atom below the crystal."]}, "run_times": {"this_property": ["r²SCAN single point with band energies, 8 runs (12 atoms, 640 k-points, spin-polarised): from 28 s (bands at 80 k-points) to 44 s (bands at 611 k-points) on 16 vCPUs (AMD EPYC), summing to 4.9 min.", "BoltzTraP2, band interpolation and Boltzmann transport, 4 runs (12 atoms): from 6 s (14 bands, 80 irreducible k-points) to 22 s (17 bands, 1,222 irreducible k-points) on 4 vCPUs (Intel Xeon), summing to 41 s.", "Together these used 81 vCPU-minutes."]}}